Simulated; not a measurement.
{"formula": "Te", "space_group": "P3_121", "property": "relaxed structure and ground state", "method": {"name": "r²SCAN", "program": "VASP 6.6.1", "in_general": "The crystal is relaxed with density functional theory in VASP, a plane-wave PAW code, using r²SCAN, a meta-GGA functional, with spin. DFT starts from a learned potential's guess (PET-MAD or PET-OMat) where that lies near the starting structure, and from the starting structure too where the guess goes far. A few collinear magnetic orders are tried wherever a moment survives, and the relaxation keeps the starting symmetry unless such an order lowers it. All this is at 0 K, for perfectly ordered crystals, without zero-point energy, spin–orbit coupling, a Hubbard U or long-range dispersion forces. VASP gives the energies, forces and stresses, and our own optimiser moves the atoms and the cell, with the stress corrected for the finite cutoff.", "caveats": ["Spin–orbit coupling, which is left out, may narrow or close this gap. In our tests on 257 tellurides, pooled over methods from PBE and r²SCAN to hybrids and G₀W₀, it took 0.2 eV off the gap in the median, and up to 0.6."]}, "values": {"volume_Å3_per_atom": 36.2, "density_g_per_cm3": 5.85, "formation_energy_eV_per_atom": -0.001, "cohesive_energy_eV_per_atom": 2.27, "band_gap_eV": 0.49, "least_direct_gap_eV": 0.53, "magnetic_order": "none"}, "structure": {"cell": {"a": 4.606, "c": 5.911}, "sites": [["Te", "3a", 0.2554, 0, "1/3"]], "relaxed_in": "r²SCAN", "starting_structure": "a measured one from the Crystallography Open Database", "before_relaxation": {"space_group": "P3_121", "cell": {"a": 4.457, "c": 5.929}, "sites": [["Te", "3a", 0.2633, 0, "1/3"]]}}, "measured": ["Measured at an unlisted temperature: a = 4.457 Å and c = 5.929 Å (Cherin and Unger, Acta Crystallographica 23, 670, 1967; COD 2310839). The relaxed volume is 6.5% larger. In the measured cell, the relaxed fractional coordinates put every atom within 0.04 Å of its measured place."], "notes_on_the_results": {"notes": ["Relaxed Te: space group P3_121, 3 atoms in the primitive cell, 36.20 Å³ per atom, 5.85 g/cm³", "Neighbours: Te has 2 Te at 2.83 Å (103° apart).", "The strongest bonds, judged by their lengths, form chains, and the shortest contact between those is Te–Te at 3.60 Å.", "Formation energy: −0.001 eV per atom, from trigonal Te (space group P3_121).", "Magnetism: no moments survive from a start with parallel spins.", "Band gap (r²SCAN): 0.49 eV, indirect, from a point near k = (0.36, 0.27, 0.5) to H. At their nearest, the two edges' k-points lie 0.08 Å⁻¹ apart. The least direct gap is 0.53 eV, at H. Spin–orbit coupling, which is left out, may narrow or close this gap. In our tests on 257 tellurides, pooled over methods from PBE and r²SCAN to hybrids and G₀W₀, it took 0.2 eV off the gap in the median, and up to 0.6. Here k is in the reciprocal axes of the conventional cell."]}, "run_times": {"this_calculation": ["VASP, r²SCAN single point (3 atoms, 48 k-points, spin-polarised, light settings): 16 s on 4 vCPUs (Intel Xeon).", "The learned potential PET-OMat, finite-difference Hessian to precondition DFT's relaxation, 2 runs (3 atoms): 8 to 15 s each on 4 vCPUs (AMD EPYC).", "VASP, r²SCAN relaxation, 2 runs (3 atoms): 28 s (48 k-points, 3 steps) and 58 s (240 k-points, 4 steps) on 4 vCPUs (Intel Xeon).", "VASP, r²SCAN single point with band energies (3 atoms, 240 k-points, bands at 181 k-points): 56 s on 4 vCPUs (Intel Xeon).", "Together these used 12 vCPU-minutes."]}}